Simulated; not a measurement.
{"formula": "ScZrAl2", "space_group": "P4/mmm", "property": "electric field gradients and quadrupole couplings", "method": {"name": "r²SCAN", "program": "dft", "known_error": "In our tests on 74 crystals, none a known magnet or with a U, 83 quadrupole couplings lay typically 10% from the measured ones, but small ones can be far off, and in four salts with nearly degenerate d orbitals Fe's Mössbauer splittings were mostly 1.6 to 3 times too large."}, "notes": ["The gradients are for atoms at rest. Vzz is the tensor's principal value of largest size. A coupling is the size of eQVzz/h, for the isotope's tabulated quadrupole moment Q (Stone, IAEA, INDC(NDS)-0833, 2021).", "The gradients are those of the magnetic state, whose order, uneven filling of the orbitals or slight distortion can give a site a gradient or an asymmetry that the structure's symmetry forbids. Where it makes a site's atoms differ, the largest is given. An NQR line leaves out the hyperfine field of that order, which would split it."], "caution": "Some of these results are doubtful; see the notes after them.", "values": {"sites": {"Sc": {"Vzz_1e21_V_per_m2": -0.06, "asymmetry": 0.0, "isotope": "45Sc", "quadrupole_coupling_size_MHz": 0.307, "highest_NQR_line_MHz": 0.066}, "Zr": {"Vzz_1e21_V_per_m2": 3.42, "asymmetry": 0.0, "isotope": "91Zr", "quadrupole_coupling_size_MHz": 14.6, "highest_NQR_line_MHz": 4.37}, "Al": {"Vzz_1e21_V_per_m2": -2.55, "asymmetry": 0.0, "Vzz_axis": "along c", "isotope": "27Al", "quadrupole_coupling_size_MHz": 9.03, "highest_NQR_line_MHz": 2.71}}}, "structure": {"cell": {"a": 3.035, "c": 8.38}, "sites": [["Sc", "1a", 0, 0, 0], ["Zr", "1b", 0, 0, 0.5], ["Al", "2h", 0.5, 0.5, 0.2511]], "relaxed_in": "r²SCAN", "starting_structure": "a calculated one from the Alexandria database"}, "ground_state": {"method": "r²SCAN", "program": "dft", "energy_above_hull_meV_per_atom": 39, "magnetic_order": "antiferromagnetic", "kind_of_order_is_decided_in_this_method": false}, "notes_on_the_results": {"notes": ["By Löwdin's projections, Al's p orbital along the axis of Vzz holds 0.96 electrons, and the two across it 0.75 each on average. These counts move charge from anions to cations, so they compare only between sites with like neighbours, and to about 0.03 electron. In our tests such counts followed large changes of a gradient, but not always those of about 10%.", "At Sc and Zr, a coarser mesh of k-points may change the gradient by up to a quarter, or by 0.04 × 10²¹ V/m² where it is small.", "The remaining notes are on the crystal's structure and ground state.", "The magnetic order is undecided, since the lowest states are too close to rank with confidence. DFT often gives a metal weak moments that the real one lacks, so this one's may not be real."]}, "run_times": {"this_property": ["r²SCAN single point with electric field gradients, 2 runs (8 atoms, spin-polarised): 25 s (1,350 k-points) and 38 s (2,646 k-points) on 16 vCPUs (AMD EPYC).", "r²SCAN single point (8 atoms, 1,352 k-points, spin-polarised): 35 s on 16 vCPUs (AMD EPYC).", "Together these used 26 vCPU-minutes."]}}